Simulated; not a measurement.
{"property": "adsorption energy", "adsorbate": "Sn(NMe2)4", "adsorbate_name": "tetrakis(dimethylamido)tin", "adsorbate_formula": "C8H24N4Sn", "surface": "TiN(111), with a full layer of NH in the places of the next N", "series": ["Adsorption of the compounds M(NMe2)4 on TiN(111), with a full layer of NH in the places of the next N, changing the central atom M", "Adsorption of Sn(NMe2)4 on NHx-ended nitrides, changing the nitride", "Adsorption of Sn(NMe2)4 on TiN(111), changing how the surface is ended"], "definition": "The energy of the slab with one adsorbate, less those of the relaxed clean slab and the free adsorbate, so that a negative one means binding. It has no zero-point, thermal or spin–orbit term.", "method": "Plane-wave PAW DFT, with a dipole correction and Gaussian smearing of 0.2 eV, extrapolated to none. r²SCAN+rVV10 relaxed the slabs at a cutoff of 570 eV with a shifted 2×2 mesh, and their energies are single points with a shifted 3×3 mesh. rev-vdW-DF2 and vdW-DF2 each relaxed the lowest structure and its references again, with no search of its own (so a looser form may be lower in it) and with the slab scaled to its own lattice, at 510 eV (570 for vdW-DF2). The free adsorbate is in a box, at Γ with 0.01 eV of smearing, relaxed from a conformer that the learned potential OrbMol chose. The DFT code's cutoffs are the middle of a smooth edge, and its single points have its search for lower electronic states. The slab's runs have no spin.", "slab": "The slab was cut from the bulk crystal, with 7 atomic layers, of which 4 are Ti. The lowest 3 are held at the bulk's places. A held layer of O covers its back. Its cell has 48 Ti, 48 N, 12 H and 12 O, and one adsorbate on one side, which is 1.08 per nm².", "search": "The learned potential PET-MAD with D3 and another learned potential proposed poses from 240 starts and 48 further moves. DFT took a few steps in 10 trials, and went on to relax 4. The search was for the whole molecule, and didn't look for its reactions, whose products may lie much lower. Starts were put in contact, so a barrier may lie between the gas and a structure here.", "known_errors": "This sort of face wasn't checked against measurements. On others r²SCAN+rVV10 mostly bound small adsorbates too strongly, with mean errors of 23% for atoms, radicals and CO on bare metals, 31% for other molecules there and 41% on bare conducting compounds. Against the RPA on its own structures, on Cu, Ru, Mo and TiN, r²SCAN+rVV10 bound molecules more strongly by 0.42 eV on average (44%, in 38 cases), and atoms and radicals by 0.45 eV (12%, in 17). rev-vdW-DF2 did so by 21% and 13%. In 70 random cases, two searches that were at least as thorough as this one differed by over 0.05 eV in five (by up to 1.2 eV, or about 50%), and in a sixth only one of them found a minimum with the molecule whole. So a lower structure is missed in a few per cent or more. In 25 cases, 1.3 to 2 times the area moved the energy by 0.02 eV on average (1%), and 0.19 at most. On ten metallic faces two more held layers moved CO's and O's energies by 0.06 eV on average (2%), and by 0.13 at most.", "notes": ["The full, ordered layer is an idealised ending."], "adsorption_energy_eV": {"r²SCAN+rVV10": -0.88, "rev-vdW-DF2": -0.76, "vdW-DF2": -0.8}, "agreement": "The 3 functionals agree on the sign. They span 0.12 eV, or 14% of r²SCAN+rVV10's value.", "log10_of_the_desorption_rate_per_s": {"about": "Only an estimate, which takes the binding energy for the barrier. Its prefactor of 1e16 per second is assumed, and could be off by two or three powers of ten. Each 0.1 eV of error in the energy is about another, and r²SCAN+rVV10 mostly binds too strongly, so the true rate is probably higher, and may lie outside the range. A reaction may come first.", "150 °C": {"r²SCAN+rVV10": 6, "range_over_the_functionals": [6, 7]}, "300 °C": {"r²SCAN+rVV10": 8, "range_over_the_functionals": [8, 9]}}, "in_r²SCAN+rVV10": {"geometry": {"about": "A bond here is a distance within 0.4 Å of the sum of two covalent radii, or 0.3 Å with H.", "binding": "No atom of it is within bonding distance of the surface. It accepts 1 hydrogen bond.", "hydrogen_bonds_ang": [{"surface N–H···N": 2.26}], "height_of_its_lowest_C_over_the_outermost_N_ang": 3.14, "its_most_changed_bonds_free_and_adsorbed_ang": {"C–H": [[1.091, 1.103], [1.091, 1.103], [1.098, 1.092], [1.098, 1.104]], "Sn–N": [[2.033, 2.044], [2.033, 2.023], [2.033, 2.029], [2.033, 2.033]]}, "largest_move_in_the_slab_but_for_H_ang": {"Ti": 0.03}, "shortest_distance_to_its_periodic_images_ang": 3.74}, "parts_of_the_energy_eV": {"straining_the_slab": 0.04, "straining_the_adsorbate": 0.13, "between_its_periodic_images_without_the_slab": -0.06, "joining_the_two_in_those_shapes": -0.99}, "rVV10's_term_within_the_whole_eV": -0.74, "bader_charges_e": {"net_on_the_adsorbate's_atoms": 0.01, "at_its_closest_bonds_before_and_after": {"surface H (which had bonds to 1 N)": [0.35, 0.39], "adsorbate N (which had bonds to 2 C and 1 Sn)": [-1.23, -1.22]}}, "dipole_of_the_free_adsorbate_debye": 0.0, "work_function_clean_and_covered_eV": [2.49, 2.3], "other_relaxed_structures": [{"binding": "No atom of it is within bonding distance of the surface. It accepts 2 hydrogen bonds.", "energy_from_the_same_zero_eV": -0.88}, {"binding": "No atom of it is within bonding distance of the surface, and it has no ordinary hydrogen bond.", "energy_from_the_same_zero_eV": -0.77}], "structure": {"about": "In Å, from the slab's nearest atom, with z along the outward normal.", "cell_ang": [[10.347, 0.0, 0.0], [-5.174, 8.961, 0.0], [0.0, 0.0, 34.0]], "adsorbate": ["Sn -3.99 -1.15 3.25", "C -1.28 -1.74 2.13", "N -2.27 -0.68 2.26", "C -1.65 0.61 2.53", "H -0.58 -1.49 1.32", "H -1.76 -2.68 1.85", "H -0.69 -1.90 3.05", "H -0.96 0.59 3.39", "H -2.41 1.37 2.73", "H -1.07 0.93 1.66", "C -6.06 0.71 4.36", "N -5.01 0.60 3.37", "C -5.27 1.39 2.19", "H -5.82 0.10 5.24", "H -7.05 0.41 3.98", "H -6.15 1.76 4.69", "H -5.34 2.45 2.46", "H -4.46 1.28 1.46", "H -6.21 1.12 1.68", "C -4.39 -2.89 5.69", "N -3.64 -1.79 5.14", "C -2.34 -1.62 5.74", "H -4.58 -2.73 6.77", "H -5.36 -2.99 5.20", "H -3.87 -3.86 5.60", "H -2.43 -1.39 6.81", "H -1.80 -0.79 5.27", "H -1.71 -2.52 5.66", "C -4.67 -3.97 2.36", "N -5.05 -2.57 2.23", "C -6.50 -2.41 2.22", "H -3.58 -4.07 2.45", "H -4.98 -4.52 1.47", "H -5.12 -4.46 3.24", "H -6.76 -1.35 2.12", "H -6.99 -2.80 3.12", "H -6.92 -2.94 1.35"], "nearest_atoms_of_the_slab": ["H 0.00 0.00 0.00", "H -5.21 -6.06 0.01", "H -0.01 -3.08 0.00", "H -5.21 -0.13 0.00", "H -7.82 -1.49 0.01", "H -5.10 -2.86 0.00", "H -7.82 -4.57 0.01", "H -2.60 1.41 0.01", "H -7.82 1.46 0.01", "H -5.22 2.98 0.01", "H -2.69 -1.40 0.00", "H -2.64 -4.53 0.02", "N -0.03 -0.03 -1.01", "N -0.03 -3.02 -1.01", "N -7.79 -1.52 -1.00", "N -5.21 -6.01 -1.01", "N -5.20 -0.04 -1.01", "N -5.21 -3.01 -1.01", "N -7.80 -4.51 -1.00", "N -5.21 2.96 -1.01", "N -2.62 1.46 -1.00", "N -2.63 -1.52 -1.01", "N -7.80 1.46 -1.01", "Ti -6.93 -3.02 -2.05", "N -2.62 -4.51 -0.99", "Ti -4.34 1.46 -2.07", "Ti -4.35 -4.50 -2.06", "Ti 0.83 -1.52 -2.08"]}}, "as_the_other_functionals_relaxed_it": {"rev-vdW-DF2": {"lattice_longer_by_percent": 0.1, "distance_from_its_N_to_H_ang": 2.4}, "vdW-DF2": {"lattice_longer_by_percent": 2.5, "distance_from_its_N_to_H_ang": 2.42}}, "orbital_levels_from_the_vacuum_eV": {"about": "An empty level within 1.2 eV of the vacuum is left out.", "r²SCAN+rVV10": {"free_adsorbate": {"highest_filled": -4.72}}}, "runs_below": "They are those on the slab with its adsorbate, and any that ran out of memory. The references' had like inputs, and are left out with their warnings. The first steps were stopped after six on purpose, which the DFT code can call a failure.", "run_times": ["run in the DFT code that needed more memory: 44 s on 8 vCPUs (AMD EPYC).", "relaxations with a learned potential, and not DFT (157 atoms): 62 s on one shared H100.", "search for poses with the learned potential PET-MAD-S 1.6.0 and D3 (157 atoms): 2,394 s on 16 vCPUs (AMD EPYC).", "r²SCAN+rVV10 first steps from several poses in the DFT code, 3 runs (157 atoms): 965 to 2,801 s each on 8 vCPUs (AMD EPYC, Intel Xeon).", "r²SCAN+rVV10 relaxation, 3 runs (157 atoms): 154 to 935 s each on 8 vCPUs (AMD EPYC).", "r²SCAN+rVV10 single point, 4 runs (157 atoms): 228 to 628 s each on 16 vCPUs (AMD EPYC, Intel Xeon).", "rev-vdW-DF2 relaxation (157 atoms): 503 s on 8 vCPUs (AMD EPYC).", "rev-vdW-DF2 single point (157 atoms): 93 s on 16 vCPUs (AMD EPYC).", "vdW-DF2 relaxation (157 atoms): 914 s on 8 vCPUs (AMD EPYC).", "vdW-DF2 single point (157 atoms): 198 s on 16 vCPUs (AMD EPYC)."]}